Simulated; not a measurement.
{"formula": "La3ZnAl2", "space_group": "P-3m1", "property": "orbital make-up of the electronic states", "method": {"name": "r²SCAN, with Löwdin's projections of the states", "program": "our DFT code", "known_error": "In our tests on 61 crystals, our DFT code and VASP agreed within 0.05 eV on a centre and 1 point on a share nine times in ten, but another choice of orbitals often changes a share by 10 to 60% of itself, and typically moves a centre by 0.1 eV, or by 0.3 for an early metal's d and 0.7 for a metal's p."}, "notes": ["Our DFT code projects the states on free atoms' orbitals, made orthogonal by Löwdin's method, and our own script averages over energy, so counts and shares are approximate.", "A shell's centre is the mean energy of the middle 80% of its filled states, over all its element's atoms, and its marks are the means around their 10% and 90% points. Its count includes its share of the bonds, so a formally empty shell has one too.", "In our tests against measurement (in arXiv:1505.05245 and arXiv:2007.11150), r²SCAN put the d states of Zn and Cd 1.6 to 3.2 eV too high.", "Energies are from the Fermi level, and states are counted down to −12 eV, or −17 for La 5d, Zn 3d and Al 3p. A shell may have gaps between its marks, so its centre is a mean and needn't be a level. Weight in a distant band can pull a mark far out, and the centre too.", "Densities of states are of both spins, and are converged to about 5%, except beside narrow peaks and in dips. Those at the Fermi level are averaged over about 0.1 eV, so beside a steep edge they take in its tail.", "The rest of the states lies in shells that aren't named, such as most elements' outer s, or in no orbital, as between the atoms. Most metals' empty p shells aren't projected on, so their neighbours' counts and shares take in part of that weight.", "The d shell of La is wide enough to take in part of the neighbours' states, so its weight in the filled states and at the Fermi level can be too high.", "The f shell of La is empty in the free atom, so its count is mixed in from other states, and its weight in the filled states and at the Fermi level depends much on the projection."], "values": {"filled_shells": {"La 5d": {"electrons_per_atom": 2.4, "centre_eV": -1.69, "lower_mark_eV": -4.5, "upper_mark_eV": -0.2}, "La 4f": {"electrons_per_atom": 0.1, "centre_eV": -0.89, "lower_mark_eV": -3.1, "upper_mark_eV": -0.1}, "Zn 3d": {"electrons_per_atom": 10.0, "centre_eV": -7.15, "lower_mark_eV": -7.2, "upper_mark_eV": -7.1}, "Al 3p": {"electrons_per_atom": 2.0, "centre_eV": -1.31, "lower_mark_eV": -3.3, "upper_mark_eV": -0.3}}, "states_at_the_fermi_level_per_eV_per_atom": 0.82, "mean_states_per_eV_per_atom_in_ranges_from_the_fermi_level": {"−1.5 to 0 eV": 0.86, "−0.3 to 0 eV": 0.99, "0 to 0.3 eV": 0.57, "0 to 1.5 eV": 0.99}, "shares_at_the_fermi_level_percent": {"La 5d": 61, "Al 3p": 20, "La 4f": 7, "the rest": 12}, "states_at_the_fermi_level_per_eV_per_atom_of_its_element": {"La 5d": 1.0, "La 4f": 0.11, "Zn 3d": 0.013, "Al 3p": 0.49}}, "structure": {"cell": {"a": 5.376, "c": 13.178}, "sites": [["La", "2c", 0, 0, 0.2484], ["La", "2d", "1/3", "2/3", 0.0845], ["La", "2d", "1/3", "2/3", 0.5864], ["Zn", "2d", "1/3", "2/3", 0.8354], ["Al", "1a", 0, 0, 0], ["Al", "1b", 0, 0, 0.5], ["Al", "2d", "1/3", "2/3", 0.3329]], "relaxed_in": "r²SCAN", "starting_structure": "a calculated one from the Alexandria database"}, "ground_state": {"method": "r²SCAN", "program": "our DFT code", "energy_above_hull_meV_per_atom": 59, "magnetic_order": "none"}, "notes_on_the_results": {"notes": ["Within 1.5 eV of the Fermi level the density of states, per eV and atom and averaged over about 0.1 eV, is highest (1.99) at +1.05 eV. Within 1.5 eV of the Fermi level it is lowest (0.26) at +0.50 eV."]}, "run_times": {"this_property": ["Our DFT code, r²SCAN single point with density of states (12 atoms, 192 k-points, 980-point k-mesh for the density of states): 25 s on 16 vCPUs (AMD EPYC)."]}}